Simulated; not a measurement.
{"formula": "MnB", "space_group": "Cmcm", "property": "dilute substitutional solute", "of": {"solute": "S"}, "method": {"name": "r²SCAN supercell, relaxed in a fixed cell and corrected for its strain", "program": "dft", "known_error": "In pure non-magnetic metals, plain r²SCAN missed 22 measured heats of solution by 0.13 eV on average and up to 0.5, 32 changes of volume by 0.6 Å³ and up to 3.8, with transition metals' the worst, and 18 bindings with a vacancy by 0.07 eV and up to 0.2, and all three heats at saturation were 0.3 to 0.7 eV too high; no compound was checked; no magnet was checked in this functional."}, "notes": ["One atom of S took the place of one of B or Mn in a ferromagnetic supercell of 96 atoms that repeats every 9.7 Å, and the atoms were relaxed in the fixed cell. Each of two unlike sites was calculated.", "The remaining notes are on the crystal's structure and ground state.", "r²SCAN can give a metal moments that are too large, or that the real one lacks, and can choose the wrong order."], "structure": {"cell": {"a": 2.972, "b": 7.625, "c": 2.945}, "sites": [["Mn", "4c", 0, 0.1441, 0.25], ["B", "4c", 0, 0.4316, 0.25]], "relaxed_in": "r²SCAN", "starting_structure": "a calculated one from the Materials Cloud three-dimensional crystals database, as copied in the data set Massive Atomic Diversity"}, "values": {"replaces": "B", "heat_of_solution_from_its_element_eV": 1.57, "chemical_potential_of_the_replaced_atom_for_that_heat_from_its_element_eV": -0.92, "heat_of_solution_at_saturation_eV": 3.82, "change_of_volume_Å3_per_solute_atom": 8.1}, "ground_state": {"method": "r²SCAN", "program": "dft", "energy_above_hull_meV_per_atom": 11, "magnetic_order": "ferromagnetic"}, "notes_on_the_results": {"notes": ["Its heat of solution on B is 1.57 eV, counted from orthorhombic S₈ (space group Fddd). That is for the growth of the host that favours the solute most, with a chemical potential, counted from the element at 0 K, of −0.92 eV for B, in equilibrium with elemental Mn. The heat would be 3.89 eV on Mn, in the growth that favours each. So those differences needn't be site preferences. The S prefers the site of B to that of Mn by 3.14 eV where the host is grown poorest in B, and the site of B to that of Mn by 1.49 eV where it is poorest in Mn. At saturation the heat on B is 3.82 eV, with chemical potentials, counted from the elements at 0 K, of −2.24 eV for S and −0.92 eV for B, in equilibrium with solid MnS from the Materials Project. The higher the heat at saturation, the less dissolves.", "With the S on B, relaxing moves the nearest atoms: 2 B by 0.14 Å outwards. The S ends 0.08 Å off the site, and as nearest neighbours has 2 B at 1.99 Å and 7 Mn at 2.18 to 2.29 Å. By the cell's stress and the host's bulk modulus, each atom of S would swell the crystal by 8.1 Å³, or 97% of a mean atom's volume. For the fixed cell's strain, 0.04 eV has been taken off its energy there. For a large misfit, larger cells changed the heats by up to 0.2 eV in our three tests, and may change them by more. The S has next to no moment. It changes the crystal's net moment by +0.80 μB.", "On Mn the S would change the volume by +5.1 Å³, ends 0.64 Å off the site, and has 1 B at 1.82 Å.", "No site between the atoms was calculated. Each cell was relaxed again after the S had been pushed 0.3 Å off its place, so that no symmetry could hold it. That gained no more than 0.02 eV. A lower form may still have been missed. Zero-point motion and the entropy of vibrations are left out.", "The remaining notes are on the crystal's structure and ground state.", "The crystal lies 11 meV per atom above another structure of this formula, a measured one (COD 4003013) in space group Pnma."]}, "run_times": {"this_property": ["Choice of a supercell: 4 s on 16 vCPUs (AMD EPYC).", "r²SCAN single point (4 atoms, 4,608 k-points, spin-polarised): 39 s on 16 vCPUs (AMD EPYC).", "r²SCAN single point, 4 runs (spin-polarised): from 32 s (4 atoms, 4,608 k-points) to 5.6 min (96 atoms, 192 k-points) on 16 vCPUs (AMD EPYC), summing to 10 min.", "r²SCAN relaxation in a fixed cell, 6 runs (96 atoms, 3×3×3 k-mesh, spin-polarised): from 96 s (4 steps) to 4.2 min (5 steps) on 16 vCPUs (AMD EPYC), summing to 16 min.", "Together these used 7.3 vCPU-hours.", "Its runs, timed or not, include those on the perfect crystal, but not any shared ones behind its elements' energies and its competing phases."]}}